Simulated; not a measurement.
{"title": "BH₃(g) → BH₂* + H*, at two neighbouring rebonded atoms at a step's foot (bare Si and bare Ge) on otherwise H-covered Si(001)-2×1 with rebonded SB steps", "sort": "dissociative adsorption", "process": "epitaxy on Si from the vapour, or its doping, pretreatment or contamination", "equation": "BH₃(g) → BH₂* + H*", "surface": "H-covered Si(001)-2×1 with rebonded SB steps: a strip of the top layer, three dimers long, that repeats every eight surface spacings. The steps cross its dimer rows, and the lower terrace's first atoms are bonded to their edges. Each dangling bond bears H, except at the reacting site. The site is two neighbouring rebonded atoms at a step's foot (Si and Ge), which are bare. What it costs to uncover a site isn't counted. In the equation, * marks a group on the surface.", "molecules": ["borane"], "series": [{"series": "dissociative adsorption, as the face changes (reaction: BH₃(g) → BH₂* + H*; crystal: Si; cover of the other sites: H; site's atoms: Si and Ge)", "what_changes": "the face", "here": "(001)-2×1 with rebonded SB steps, at two neighbouring rebonded atoms at a step's foot (bare Si and bare Ge)"}, {"series": "dissociative adsorption, as the site's atoms change (reaction: BH₃(g) → BH₂* + H*; crystal: Si; face: (001)-2×1 with rebonded SB steps; cover of the other sites: H; site: two neighbouring rebonded atoms at a step's foot)", "what_changes": "the site's atoms", "here": "at two neighbouring rebonded atoms at a step's foot (bare Si and bare Ge)"}, {"series": "dissociative adsorption, as the reaction changes (crystal: Si; face: (001)-2×1 with rebonded SB steps; cover of the other sites: H; at two neighbouring rebonded atoms at a step's foot (bare Si and bare Ge))", "what_changes": "the reaction", "here": "BH₃(g) → BH₂* + H*"}], "method": {"slab": "The slab has 7 atomic layers, and was built at the bulk's r²SCAN+rVV10 lattice constants. Its lowest two layers are held, as is the underside's ending of H. The top's reconstruction and cover were chosen, and weren't tested against others. For this record DFT relaxed all but the 128 held atoms of the slab's 294 (GeSi₂₀₃H₉₀), in a periodic cell of 15.37 by 30.75 Å at 90° (4.73 nm²) that is 22.5 Å high.", "dft": "Plane-wave PAW DFT in our DFT code, with a cutoff of 510 eV (around which the plane waves fade out), the single k-point (0.25, 0.25), Gaussian smearing of 0.02 eV and a dipole correction. Each gas is one molecule in a box, at the same cutoff. Structures were converged on r²SCAN+rVV10's own forces, to 0.03 eV/Å unless a doubt says otherwise, by our optimiser, in which a learned potential only chooses the next point. Each energy is then a single point with a search for lower electronic states, magnetic ones included. The values in HSE06-D3(BJ), rev-vdW-DF2 and RPBE are such single points on r²SCAN+rVV10's structures, and not those methods' own minima or saddles. RPBE has no dispersion term, so can put a state that dispersion binds, as it does a large adsorbed molecule, far too high.", "search": "Paths were searched with the potential PET-MAD (PET-MAD-S 1.6, learned from r²SCAN without spin), with D3(BJ) added. From 2 choices of reacting atoms it relaxed 95 poses with the bonds half made, tried to climb from 2 of them to saddles, and drove the bonds from 10 other starts, and found 9 paths, repeats included. The choices were of these sorts: BH₂ goes to the Si atom and H to the Ge atom; BH₂ goes to the Ge atom and H to the Si atom. 2 of the lowest paths were then tried in DFT. The record gives one that runs downhill from the gas if there is one, and otherwise the lowest, preferring those without side reactions. A lower path, or another reaction altogether, may exist. Any barrier between the gas and the path's start wasn't searched for in DFT. For the product, DFT also began from a like step's form, with this step's elements put in and relaxed on a learned potential.", "zero_point_terms": "They are harmonic, from the vibrations of 11 atoms at and around the reacting bonds, with all the others held. Each is for r²SCAN+rVV10's own states, and needn't suit a method whose value is between others."}, "known_errors": ["This sort of step missed our check against measurements. Against 3 measured activation energies of hydrides' and HCl's sticking on Si(001) and Ge(001), with zero-point terms added and the lowest of our mechanisms for each, r²SCAN+rVV10 was off by 0.33 eV on average (98% of their mean size), and too low in each. On the same structures the error was 0.26 eV (77%) in HSE06-D3(BJ), 0.21 eV (62%) in rev-vdW-DF2, 0.19 eV (57%) in RPBE. An apparent activation energy of sticking is only a rough measure of the saddle's energy from the gas.", "In 94 random steps of this kind, a second search with two to four times the tries found a path more than 0.1 eV lower, or one with no barrier, in 6, where barriers averaged 1.0 eV. Six slower ones hadn't ended, and neither search can find a mechanism that wasn't among its routes.", "On our structures, mostly of non-metals, VASP's single points repeated 133 of r²SCAN+rVV10's barriers to 0.008 eV on average (1% of their mean size), and 159 reaction energies to 0.012 eV (1%). A finer k-mesh moved such values by under 0.01 eV on average (under 1%), and by 0.17 eV at most.", "Energies are electronic ones, extrapolated to no smearing, with no zero-point, thermal or entropy terms and no spin–orbit coupling. They hold for this slab and coverage, and the slab's size wasn't varied for this case."], "doubts": ["Some of these results are doubtful; see the notes after them."], "reacting_bonds": {"site_and_mechanism": "BH₂ goes to the Ge atom and H to the Si atom", "bonds_to_form": ["B295–Ge24", "H296–Si23"], "bonds_to_break": ["B295–H296"]}, "outcome": "No barrier was found along this path. DFT followed it downhill to the reacted state. It starts 0.09 eV below the reactants apart, with the gas's nearest atom 3.6 Å from one of the surface's.", "values": [{"quantity": "barrier from the path's start to its end", "definition": "No saddle was found, in r²SCAN+rVV10. The other methods didn't test that.", "eV": {"r²SCAN+rVV10": 0.0}}, {"quantity": "reaction energy", "definition": "The energy of the path's end less that of the reactants apart. It's negative where the step releases energy. The product is the minimum in which this path ends, and may not be the lowest.", "eV": {"r²SCAN+rVV10": -2.22, "HSE06-D3(BJ)": -2.25, "rev-vdW-DF2": -2.18, "RPBE": -1.75}, "agreement": "The slab's 3 methods with dispersion agree on the sign, and span 0.07 eV, or 3% of r²SCAN+rVV10's value. RPBE, without dispersion, has the same sign as r²SCAN+rVV10.", "zero_point_term_to_add_eV": {"r²SCAN+rVV10": 0.08}}, {"quantity": "reaction energy to the lowest product found", "definition": "The same equation's energy, to the lowest product found, which DFT relaxed from a form that this or a like step had reached. This case's series take this value. Its route or site, before it relaxed: BH₂ goes to the Ge atom and H to the Si atom. In it Si23 is bonded to H296, Si55, Si54 and Si27; Ge24 is bonded to B295, Si56 and Si55; B295 is bonded to H298, H297, Ge24 and Si28; H296 is bonded to Si23.", "eV": {"r²SCAN+rVV10": -2.93, "HSE06-D3(BJ)": -2.99, "rev-vdW-DF2": -2.84, "RPBE": -2.42}, "agreement": "The slab's 3 methods with dispersion agree on the sign, and span 0.15 eV, or 5% of r²SCAN+rVV10's value. RPBE, without dispersion, has the same sign as r²SCAN+rVV10."}], "states": {"about": "All of these are r²SCAN+rVV10's, unless a key names another method. An atom's number is its place in the cell, and a bonded neighbour is any atom within about 1.3 times the sum of the covalent radii, which at a saddle can be a mere contact. Energies count from the surface before the step, with any arriving gas far away. Stiff vibrations are the harmonic ones above 1300 cm⁻¹, of the atoms around the reacting bonds alone. Bader's charges are left out where their basins were doubtful, and on a slab with covalent bonds between like atoms, where their signs can mislead. Löwdin's are on another scale, and are too positive by the electrons that their orbitals miss, as their mean shows. Atoms' moments are Hirshfeld's. A slab's gap and edges are those of the whole thin slab at its k-points, surface states and underside included, so they aren't the material's own. Those points omit Γ, so they can overstate even the slab's gap, and serve only to compare states. Where a molecule has no bound empty level, its LUMO is a state of its box. The dipole is the whole cell's, and is positive where its positive end is on top.", "in_order": [{"state": "the surface before the step", "is": "a minimum", "bonded_neighbours_Å": {"Si23": "Si55 2.37, Si54 2.38, Si27 2.51", "Ge24": "Si55 2.44, Si56 2.44, Si28 2.58"}, "loewdin_charges_e": {"Si23": 0.04, "Ge24": -0.03, "mean of all atoms": 0.04}, "moments_muB": {"cell": 0.0, "Si23": -0.58, "Ge24": 0.53}, "gap_eV": {"r²SCAN+rVV10": 1.03, "HSE06-D3(BJ)": 1.36}, "band_edges_from_the_vacuum_eV": {"r²SCAN+rVV10": {"highest_filled": -5.07, "lowest_empty": -4.04}, "HSE06-D3(BJ)": {"highest_filled": -5.24, "lowest_empty": -3.88}}, "dipole_e_Å": 0.46}, {"state": "the arriving gas", "is": "a molecule of BH₃", "lengths_Å": {"B295–H296": 1.19}, "stiff_vibrations_per_cm": [2560, 2691, 2692], "bonded_neighbours_Å": {"B295": "H297 1.19, H298 1.19, H296 1.19", "H296": "B295 1.19"}, "loewdin_charges_e": {"B295": 0.02, "H296": 0.06, "mean of all atoms": 0.05}, "homo_lumo_gap_eV": {"r²SCAN+rVV10": 6.27, "HSE06-D3(BJ)": 7.17}}, {"state": "the path's start", "is": "no minimum, but the point from which DFT's free relaxation began, as the potential's search placed it", "energy_eV": -0.09, "lengths_Å": {"B295–Ge24": 3.8, "H296–Si23": 3.63, "B295–H296": 1.19}}, {"state": "the path's end", "is": "a minimum", "energy_eV": -2.22, "lengths_Å": {"B295–Ge24": 1.98, "H296–Si23": 1.49, "B295–H296": 3.2}, "stiff_vibrations_per_cm": [2183, 2525, 2665], "bonded_neighbours_Å": {"Si23": "H296 1.49, Si54 2.37, Si55 2.39, Si27 2.51", "Ge24": "B295 1.98, Si56 2.43, Si28 2.52, Si55 2.72", "B295": "H297 1.19, H298 1.20, Ge24 1.98, Si55 2.23", "H296": "Si23 1.49"}, "loewdin_charges_e": {"Si23": 0.2, "Ge24": 0.25, "B295": -0.49, "H296": -0.05, "mean of all atoms": 0.04}, "gap_eV": {"r²SCAN+rVV10": 1.42, "HSE06-D3(BJ)": 1.85}, "dipole_e_Å": 0.4, "other_bonds_since_the_reactants": "Si55–B295 formed"}]}, "structures": {"about": "Positions in Å of the reacting groups and the atoms that hold them, with the vacuum along +z. The slab is periodic in its plane, so two bonded atoms may be printed a cell apart. The minima and saddles are r²SCAN+rVV10's.", "the path's start": "Si23 7.76 10.74 13.31; Ge24 11.52 10.51 14.19; Si27 7.75 13.22 13.54; Si28 11.47 13.13 13.64; Si54 5.73 9.84 12.53; Si55 9.75 9.78 12.58; Si56 13.39 9.88 12.61; B295 9.70 9.91 17.47; H296 8.82 10.27 16.75; H297 10.27 10.69 18.15; H298 9.95 8.74 17.56", "the path's end": "Si23 7.62 10.64 13.73; Ge24 11.69 10.73 13.91; Si27 7.75 13.14 13.57; Si28 11.51 13.22 13.59; Si54 5.72 9.89 12.53; Si55 9.53 9.72 12.61; Si56 13.49 9.91 12.50; B295 10.55 9.24 14.54; H296 7.55 10.18 15.14; H297 9.72 9.36 15.38; H298 11.09 8.19 14.32"}, "notes_on_the_results": {"doubts": ["Off the path, the search met a minimum at -1.59 eV in r²SCAN+rVV10, in which bonds have already changed (B295–H296 parted). So there may be an easier way, and no value counts from it."]}, "run_times": ["relaxations with the learned potential PET-MAD and D3(BJ) (294 atoms): 78 s on 8 vCPUs (Intel Xeon).", "r²SCAN+rVV10 relaxation in our DFT code, with the learned potential PET-MAD choosing the steps, 9 runs (294 to 298 atoms): 326 to 2,558 s each on 16 vCPUs (AMD EPYC, AMD EPYC 9755, Intel Xeon).", "a run of our DFT code that needed more memory, 10 runs (294 to 298 atoms): 217 to 692 s each on 16 vCPUs (AMD EPYC, AMD EPYC 9755).", "r²SCAN+rVV10 single point in our DFT code, with a search for lower electronic states, 8 runs (294 to 298 atoms): 279 to 659 s each on 32 vCPUs (AMD EPYC, AMD EPYC 9755).", "search for the step's paths with the learned potential PET-MAD and D3(BJ) (298 atoms): 6,608 s on 16 vCPUs (AMD EPYC).", "r²SCAN+rVV10 relaxation of a molecule in our DFT code, with the learned potential PET-MAD choosing the steps (4 atoms): 18 s on 8 vCPUs (AMD EPYC).", "r²SCAN+rVV10 single point of a molecule in our DFT code, with a search for lower electronic states (4 atoms): 20 s on 8 vCPUs (AMD EPYC).", "r²SCAN+rVV10 search for saddles and their ends in our DFT code, with the learned potential PET-MAD choosing the steps (298 atoms): 10,572 s on 16 vCPUs (AMD EPYC).", "r²SCAN+rVV10 single point in our DFT code, with a search for lower electronic states, 3 runs (298 atoms): 341 to 558 s each on 16 vCPUs (AMD EPYC).", "rev-vdW-DF2 single point in our DFT code, with a search for lower electronic states (298 atoms): 255 s on 32 vCPUs (AMD EPYC 9755).", "RPBE single point in our DFT code, with a search for lower electronic states, 2 runs (294 to 298 atoms): 440 to 669 s each on 16 vCPUs (AMD EPYC, AMD EPYC 9755).", "HSE06-D3(BJ) single point in our DFT code, with a search for lower electronic states (298 atoms): 49 s on one H100.", "ωB97M-V single point in our DFT code, with a search for lower electronic states (298 atoms): 230 s on one H100.", "rev-vdW-DF2 single point of a molecule in our DFT code, with a search for lower electronic states (4 atoms): 9 s on 8 vCPUs (AMD EPYC).", "RPBE single point of a molecule in our DFT code, with a search for lower electronic states (4 atoms): 6 s on 8 vCPUs (AMD EPYC).", "HSE06-D3(BJ) single point of a molecule in our DFT code, with a search for lower electronic states (4 atoms): 12 s on 8 vCPUs (AMD EPYC).", "rev-vdW-DF2 single point in our DFT code, with a search for lower electronic states (294 atoms): 689 s on 16 vCPUs (AMD EPYC).", "HSE06-D3(BJ) single point in our DFT code, with a search for lower electronic states (294 atoms): 44 s on one H200.", "rev-vdW-DF2 single points on 2 structures in our DFT code, with a search for lower electronic states (298 atoms): 384 s on 32 vCPUs (AMD EPYC).", "RPBE single points on 2 structures in our DFT code, with a search for lower electronic states (298 atoms): 498 s on 16 vCPUs (AMD EPYC).", "HSE06-D3(BJ) single points on 2 structures in our DFT code, with a search for lower electronic states (298 atoms): 95 s on one H200.", "r²SCAN+rVV10 force constants by finite differences in our DFT code, 3 runs (294 to 298 atoms): 2,914 to 7,080 s each on 16 vCPUs (AMD EPYC).", "r²SCAN+rVV10 force constants by finite differences in our DFT code (4 atoms): 39 s on 8 vCPUs (AMD EPYC)."]}